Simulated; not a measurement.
{"formula": "Cs3CeU2Te6", "space_group": "C2/m", "property": "effective masses", "method": {"name": "r²SCAN+rVV10 without spin–orbit coupling or phonons, as the bare bands' conductivity masses, averaged over each edge's carriers at 300 K", "program": "The DFT code and BoltzTraP2 26.3.1", "known_error": "We have no test on magnets or on bands as narrow as its holes', whose masses depend strongly on the functional, and whose real carriers often hop as small polarons."}, "notes": ["A carrier's mass is the harmonic mean over directions.", "The distance to the next band is the least at one k-point, among the states within 0.1 eV of the edge.", "A density-of-states mass is that of one band with both spins which would hold as many carriers.", "The moments are held in their order, which a real crystal may have lost at 300 K. Another order, even of nearly the same energy, can halve or double a heavy mass.", "Values are capped at 50 mₑ. A heavier mass is only rough, and the interpolation's noise can make it far too light.", "In reality an actinide's 5f bands are much changed by spin–orbit coupling and by correlation, which are left out, so the figures for any edge that is made of them are only a rough guide.", "Coordinates of k are in the reciprocal axes of the conventional cell.", "The remaining notes are on the crystal's structure and ground state.", "r²SCAN leaves the 4f electron of trivalent Ce at the Fermi level, which can make an insulator a metal. A partly filled 4f shell has several states in r²SCAN, and a calculation can end in one that is up to 0.1 eV per atom above the lowest.", "A partly filled 5f shell has several states in r²SCAN, and a calculation can end in one that is up to 0.1 eV per atom above the lowest, with another gap and another ranking of the magnetic orders.", "The ground state's moments on uranium are the spins alone, without the orbital moments that spin–orbit coupling brings. The real moments on uranium, and their order, may be quite different, or they may vanish.", "The ground state's two gaps alone don't show whether spin–orbit coupling has inverted the bands.", "Beside the open 4f shell of trivalent Ce, Eu or Yb, the gap in r²SCAN+rVV10 usually opens at the 4f levels, and was 4 to 8 times too narrow in our tests on five oxides.", "With spin–orbit coupling a gap in r²SCAN+rVV10 is usually too narrow, unless the bands are inverted, so it needn't be nearer the real one than the gap without.", "r²SCAN+rVV10 can choose the wrong magnetic order, or give one to a crystal that really has none."], "caution": "Some of these results are doubtful; see the notes after them.", "structure": {"cell": {"a": 8.069, "b": 13.975, "c": 9.264, "beta": 106.87}, "sites": [["Cs", "2a", 0, 0, 0], ["Cs", "4g", 0, 0.3343, 0], ["Ce", "2d", 0, 0.5, 0.5], ["U", "4h", 0, 0.1668, 0.5], ["Te", "4i", 0.2299, 0, 0.6963], ["Te", "8j", 0.2334, 0.3323, 0.6968]], "relaxed_in": "r²SCAN+rVV10", "starting_structure": "a calculated one from the Alexandria database"}, "values": {"electron_mass_mₑ": 0.89, "electron_masses_by_direction_mₑ": {"along a": 0.85, "along b": 0.85, "normal to the ab plane": 1.0}, "electron_density_of_states_mass_mₑ": 1.1, "effective_density_of_conduction_states_at_300_K_per_cm3": 2.7e+19, "conduction_bottom_at": "zone-boundary point k = (0, 1, 0)", "distance_to_the_next_conduction_band_of_its_spin_eV": 0.05, "distance_to_the_conduction_bottom_of_the_other_spin_eV": 0.3, "hole_mass_mₑ": 12, "hole_masses_by_direction_mₑ": {"along a": 8.0, "along b": 8.3, "normal to the ab plane": "over 50"}, "hole_density_of_states_mass_mₑ": 12, "effective_density_of_valence_states_at_300_K_per_cm3": 1e+21, "valence_top_at": "near k = (0.31, 0.92, −0.43)", "distance_to_the_next_valence_band_of_its_spin_eV": 0.0, "distance_to_the_valence_top_of_the_other_spin_eV": 1.45}, "ground_state": {"method": "r²SCAN+rVV10", "program": "dft", "energy_above_hull_meV_per_atom": 0, "magnetic_order": "ferromagnetic", "kind_of_order_is_decided_in_this_method": false}, "notes_on_the_results": {"notes": ["Spin–orbit coupling, which is left out, takes much of r²SCAN+rVV10's gap, so the real masses may be far from these, and even several times lighter.", "Holes, whose edge lies at a point near k = (0.31, 0.92, −0.43): 7.96 mₑ along a, 8.26 along b and 240 normal to the ab plane, with a harmonic mean of 12.0. Their density-of-states mass, that of one band with both spins which would hold as many carriers as all their valleys do, is 11.8 mₑ. At the edge's own wavevector, the next band of its spin lies 0.02 eV lower. Among the states within 0.1 eV of the edge, that vertical distance falls to zero. The other spin's edge lies about 1.45 eV lower.", "HSE06 puts the conduction bottom at zone-boundary point k = (0.5, 0.5, −0.5), so the electrons' masses may differ from these.", "HSE06 puts the valence top at Γ, so the holes' masses may differ from these.", "The gap of these bands, 0.37 eV, is well under HSE06's, 0.84, so their edges may be other states than the real ones, or have other shapes.", "The conduction band may be cerium's 4f, which r²SCAN misplaces.", "The remaining notes are on the crystal's structure and ground state.", "The magnetic order is undecided, since the lowest states are too close to rank with confidence.", "The gap depends on the order: in r²SCAN+rVV10 and on the same k-points, another state, with opposed spins and no net moment, has a gap that is 0.06 eV wider.", "The magnetic order is in doubt, since the runs that ranked the orders may have filled the orbitals differently."]}, "run_times": {"this_property": ["r²SCAN+rVV10 single point with band energies, 4 runs (12 atoms, 100 k-points, spin-polarised): from 9.4 min to 23 min (both of those: bands at 33 k-points) on 16 vCPUs, summing to 65 min.", "r²SCAN+rVV10 single point with band energies, 5 runs (12 atoms, 100 k-points, spin-polarised): from 8.1 min (bands at 147 k-points) to 16 min (bands at 320 k-points) on 32 vCPUs (Intel Xeon), summing to 57 min.", "BoltzTraP2, band interpolation and Boltzmann transport (12 atoms, 13 bands, 626 irreducible k-points): 18 s on 4 vCPUs (AMD EPYC).", "Together these used 48 vCPU-hours."]}}